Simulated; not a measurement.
{"molecule": "CuI2", "what": "How copper diiodide ionises, takes up an electron and breaks into ions, in the gas", "formula": "CuI2", "about": "Each species is calculated as one molecule in vacuum, in its lowest form found. Molecules are chosen to fill series, and some have never been made.", "series": ["The ions of MI2, in the gas", "The ions of CuX2, in the gas", "Ions by the loss of I from MI2, in the gas", "Ions by the loss of X from CuX2, in the gas"], "method": {"program": "PySCF 2.15.1, with density fitting. Our own code converges most of its orbitals, by direct minimisation, moves the atoms, and does some of its sums in a faster order.", "structures": "Relaxed in ωB97X-D3(BJ) and def2-TZVP (def2-SVP on C and H past 12 atoms), with core potentials beyond Kr, and with diffuse s and p functions for an anion. Differences of its forces gave the harmonic vibrations. Hirshfeld's charges and spins rest on spherical, spin-restricted Hartree–Fock atoms in their ground configurations, with fractional fillings.", "search": "A neutral's shapes, conformers and spins were searched with the learned potential OrbMol-v2, and then with DFT. Each ion was relaxed in its likely spins, first in def2-SVP, from the neutral's structure, from forms that the potential proposed and, with up to 8 atoms, from stretched and bent ones. It's the lowest form that any start reached, even if its bonds changed. Other isomers weren't searched for, and may lie lower.", "energies": "Differences of single points on those structures, with all electrons and scalar relativity (X2C), in x2c-TZVPPall with diffuse s, p and d functions (on H, x2c-TZVPall with a diffuse s). Each electronic state is the lowest found in ωB97X-D3(BJ), and the other methods start from it. Open shells are unrestricted, and so is a singlet where that was found to lower it. The main method is ωB97M-V, whose VV10 term is added after convergence, and B2GP-PLYP is a double hybrid. Each species has the spin that is lowest in ωB97M-V, unless all three other functionals put another lower. PBE0, and r²SCAN more so, tend to spread a hole or an extra electron too widely, which makes such ions too stable. An anion counts only if it holds its electron, in ωB97M-V and at its own structure, since the energy of one that doesn't depends on the basis.", "CCSD(T)": "On BHandHLYP's determinant of the same state, in x2c-QZVPPall with diffuse s to f functions (on H, x2c-TZVPPall with diffuse s and p). The empty orbitals are cut to the natural ones with fillings over about 10⁻⁴, and MP2 adds the rest. The valence is correlated, with the outer core of groups 1 to 12 and the filled d shell of groups 13 and 14. It isn't extrapolated to a complete basis.", "shared_terms": "Every method's value includes the same spin–orbit shift, from two-component X2C with Boettger's screening, in a split-valence basis, with 30% exact and 70% non-collinear Slater exchange, whose spin part is scaled where a transition metal's spin would otherwise change. In tests that scaling itself lowered a state by up to 0.14 eV (2% of an ionisation energy), and which states had it isn't recorded. The shift can also miss much of a degenerate level's lowering, which matters most in small radicals of heavy metals. Adiabatic values and thresholds are for 0 K, with the same unscaled zero-point energies. Vertical ones have none. An affinity is positive where the anion lies below the neutral.", "neutrals_whose_search_was_refined_in_PBE0-D3(BJ)_in_dft": ["CuI2", "CuI"]}, "checks_against_measurements": ["On 24 measured vertical ionisation energies of transition metals' compounds (d⁰ and d¹⁰ halides and oxides, metallocenes and two carbonyls), ωB97M-V is off by a mean of 0.22 eV (2.3%), which passes the limit of 5% that was set beforehand, as do its trends. Its mean signed error is -0.7%, and its largest is 0.64 eV. Its differences between related molecules are 32% off, and 27 of the 30 that are clearly not zero have the right sign. The other methods' mean errors are PBE0-D3(BJ) 3.5% on 24, r²SCAN-D4 4.2% on 24, B2GP-PLYP-D3(BJ) 4.2% on 24, CCSD(T) 1.6% on 16.", "On 23 measured adiabatic ionisation energies of transition metals' compounds (small oxides, carbonyls, Cp compounds and three monofluorides), ωB97M-V is off by a mean of 0.22 eV (2.9%), which passes the limit of 5% that was set beforehand, as do its trends. It had no case like this one, so this counts as unchecked.", "On 36 measured adiabatic electron affinities of transition metals' compounds (mostly oxides and carbonyls, with only two halides), ωB97M-V is off by a mean of 0.20 eV (9.8%), which passes the limit of 12% that was set beforehand, as do its trends. It had no case like this one, so this counts as unchecked.", "On 14 measured vertical detachment energies (two thirds of them of metal halides' closed-shell anions), ωB97M-V is off by a mean of 0.13 eV (2.7%), but that is too few to judge. It gave no value for 1 more. Its mean signed error is -2.0%, and its largest is 0.22 eV. Its differences between related molecules are 17% off, and 5 of the 5 that are clearly not zero have the right sign. The other methods' mean errors are PBE0-D3(BJ) 11.1% on 14, r²SCAN-D4 15.0% on 14, B2GP-PLYP-D3(BJ) 5.4% on 14, CCSD(T) 1.2% on 14.", "On 16 measured thresholds of dissociative ionisation (of halomethanes, three hydrides and three carbonyls), ωB97M-V is off by a mean of 0.25 eV (2.1%), which passes the limit of 3% that was set beforehand, as do its trends. It had no case like this one, so this counts as unchecked.", "Vertical affinities and the other thresholds have no check of their own."], "check_of_the_search": "120 of these molecules, of up to 25 atoms, were drawn at random and calculated again from other starts, with twice the search. Of 63 main-group ones, 59 kept their ionisation energies and adiabatic affinity within 0.05 eV (about 0.5% of an ionisation energy), and in 1 a value changed by over 0.2 eV or only one search found the ion. Of 57 with a transition metal, 54 kept their ionisation energies and adiabatic affinity within 0.05 eV (about 0.5% of an ionisation energy), and in none a value changed by over 0.2 eV or only one search found the ion.", "check_in_a_second_code": "Psi4 1.11 repeated ωB97M-V's single points for 56 small molecules drawn at random, from its own first guess and with no search for the electronic state. Of 99 adiabatic ionisation energies and affinities, 88 agree within 0.02 eV (about 0.2% of an ionisation energy, or 1% of an affinity), and 9 differ by over 0.1 eV. In 8 of those Psi4's total energies are the higher, as they would be if it stopped in a higher state. The median difference is 0.3 meV. ", "doubts": ["ωB97X-D3(BJ)'s bonds from iodine to heavy atoms are often 1 to 2% shorter than PBE0-D3(BJ)'s, and probably too short and stiff. We estimate that this lowers every method's vertical affinity and detachment energy by about 0.05 eV for each iodine, and by up to 0.3 eV (10 to 17%) in SnI4.", "Some of these results are doubtful; see the notes after them."], "ionisation": {"vertical_ionisation_energy": {"eV": {"ωB97M-V": 8.73, "PBE0-D3(BJ)": 8.96, "r²SCAN-D4": 8.82, "B2GP-PLYP-D3(BJ)": 7.84, "CCSD(T)": 8.67}, "agreement": "They agree on its sign, and span 1.12 eV (13% of ωB97M-V's).", "of_which_eV": {"spin–orbit": -0.33}}, "adiabatic_ionisation_energy": {"eV": {"ωB97M-V": 8.66, "PBE0-D3(BJ)": 8.93, "r²SCAN-D4": 8.86, "B2GP-PLYP-D3(BJ)": 7.78, "CCSD(T)": 8.6}, "agreement": "They agree on its sign, and span 1.15 eV (13% of ωB97M-V's).", "of_which_eV": {"zero-point": 0.0, "spin–orbit": -0.36}}, "the_ion's_relaxation_from_the_neutral's_structure_in_ωB97M-V_eV": -0.03, "the_orbital_that_is_emptied_in_ωB97M-V": {"percent_on": {"I 5p": 91, "Cu 3d": 8}, "rms_radius_Å": 2.6, "without_that_electron_it_is_a": "triplet"}}, "attachment": {"vertical_electron_affinity": {"eV": {"ωB97M-V": 4.13, "PBE0-D3(BJ)": 3.79, "r²SCAN-D4": 3.54, "B2GP-PLYP-D3(BJ)": 5.01, "CCSD(T)": 4.25}, "agreement": "They agree on its sign, and span 1.47 eV (36% of ωB97M-V's).", "of_which_eV": {"spin–orbit": -0.27}}, "adiabatic_electron_affinity": {"eV": {"ωB97M-V": 4.18, "PBE0-D3(BJ)": 3.83, "r²SCAN-D4": 3.56, "B2GP-PLYP-D3(BJ)": 5.05, "CCSD(T)": 4.29}, "agreement": "They agree on its sign, and span 1.49 eV (36% of ωB97M-V's).", "of_which_eV": {"zero-point": 0.0, "spin–orbit": -0.26}}, "anion's_vertical_detachment_energy": {"eV": {"ωB97M-V": 4.25, "PBE0-D3(BJ)": 3.88, "r²SCAN-D4": 3.61, "B2GP-PLYP-D3(BJ)": 5.17, "CCSD(T)": 4.38}, "agreement": "They agree on its sign, and span 1.56 eV (37% of ωB97M-V's).", "of_which_eV": {"spin–orbit": -0.27}}, "the_ion's_relaxation_from_the_neutral's_structure_in_ωB97M-V_eV": -0.05, "the_extra_electron's_orbital_in_the_relaxed_anion_in_ωB97M-V": {"percent_on": {"I 5p": 62, "Cu 3d": 38}, "rms_radius_Å": 2.3, "without_that_electron_it_is_a": "doublet"}}, "breaking": {"a_threshold_is": "The least energy that an electron has to bring, for two parts at rest in their lowest forms. An ion can appear later than that, since no barrier or rate of breaking is calculated, and attachment happens only at the molecule's resonances, which aren't calculated either. A negative threshold means that the step gives out energy. To break a bond into neutrals or an ion pair, an electron usually has to excite the molecule first, which can take several eV more than the energy given. Only the breaks that are listed were calculated, and another, such as one within a ligand or the loss of H2 or HX, may need less.", "breaks": [{"parts": [{"species": "CuI", "name": "copper monoiodide", "spins": {"CuI": "singlet", "CuI⁺": "doublet", "CuI⁻": "doublet"}, "in_ωB97M-V_eV": {"adiabatic ionisation energy": 8.75, "adiabatic electron affinity": 1.33}}, {"species": "I", "name": "iodine atom", "spins": {"I": "doublet", "I⁺": "triplet", "I⁻": "singlet"}, "in_ωB97M-V_eV": {"adiabatic ionisation energy": 10.32, "adiabatic electron affinity": 2.92}}], "thresholds": [{"bond dissociation energy at 0 K": "CuI2 → CuI + I", "eV": {"ωB97M-V": 1.48, "PBE0-D3(BJ)": 1.91, "r²SCAN-D4": 2.35, "B2GP-PLYP-D3(BJ)": 0.7, "CCSD(T)": 1.5}, "agreement": "They agree on its sign, and span 1.65 eV (111% of ωB97M-V's).", "of_which_eV": {"zero-point": -0.02, "spin–orbit": -0.05}}, {"dissociative ionisation": "e⁻ + CuI2 → CuI⁺ + I + 2 e⁻", "eV": {"ωB97M-V": 10.23, "PBE0-D3(BJ)": 10.71, "r²SCAN-D4": 11.1, "B2GP-PLYP-D3(BJ)": 9.49, "CCSD(T)": 10.28}, "agreement": "They agree on its sign, and span 1.61 eV (16% of ωB97M-V's).", "of_which_eV": {"zero-point": -0.02, "spin–orbit": -0.35}, "dissociation_energy_of_CuI2⁺_into_these_in_ωB97M-V_eV": 1.57}, {"dissociative ionisation": "e⁻ + CuI2 → CuI + I⁺ + 2 e⁻", "eV": {"ωB97M-V": 11.8, "PBE0-D3(BJ)": 12.27, "r²SCAN-D4": 12.74, "B2GP-PLYP-D3(BJ)": 10.97, "CCSD(T)": 11.75}, "agreement": "They agree on its sign, and span 1.77 eV (15% of ωB97M-V's).", "of_which_eV": {"zero-point": -0.02, "spin–orbit": -0.26}, "dissociation_energy_of_CuI2⁺_into_these_in_ωB97M-V_eV": 3.15}, {"dissociative attachment": "e⁻ + CuI2 → CuI⁻ + I", "eV": {"ωB97M-V": 0.15, "PBE0-D3(BJ)": 0.48, "r²SCAN-D4": 0.77, "B2GP-PLYP-D3(BJ)": -0.66, "CCSD(T)": 0.1}, "agreement": "They disagree on its sign, and span 1.43 eV (953% of ωB97M-V's).", "of_which_eV": {"zero-point": -0.02, "spin–orbit": -0.03}, "dissociation_energy_of_CuI2⁻_into_these_in_ωB97M-V_eV": 4.32}, {"dissociative attachment": "e⁻ + CuI2 → CuI + I⁻", "eV": {"ωB97M-V": -1.44, "PBE0-D3(BJ)": -1.06, "r²SCAN-D4": -0.65, "B2GP-PLYP-D3(BJ)": -2.21, "CCSD(T)": -1.44}, "agreement": "They agree on its sign, and span 1.56 eV (108% of ωB97M-V's).", "of_which_eV": {"zero-point": -0.02, "spin–orbit": 0.26}, "dissociation_energy_of_CuI2⁻_into_these_in_ωB97M-V_eV": 2.73}, {"ion pair": "e⁻ + CuI2 → CuI⁺ + I⁻ + e⁻", "eV": {"ωB97M-V": 7.3, "PBE0-D3(BJ)": 7.74, "r²SCAN-D4": 8.1, "B2GP-PLYP-D3(BJ)": 6.57, "CCSD(T)": 7.35}, "agreement": "They agree on its sign, and span 1.53 eV (21% of ωB97M-V's).", "of_which_eV": {"zero-point": -0.02, "spin–orbit": -0.04}}]}], "notes": ["In ωB97M-V the lowest dissociative ionisation here is e⁻ + CuI2 → CuI⁺ + I + 2 e⁻, at 10.23 eV. It's the lowest in the other methods too.", "In ωB97M-V the lowest dissociative attachment here is e⁻ + CuI2 → CuI + I⁻, at -1.44 eV. It's the lowest in the other methods too."]}, "structures": [{"species": "CuI2", "spin": "doublet", "⟨S²⟩_in_ωB97M-V": 0.76, "in_ωB97X-D3(BJ)": {"parts": [{"part": "Cu", "count": 1, "Hirshfeld_charge_e": 0.33, "Hirshfeld_spin": 0.33}, {"part": "I", "count": 2, "distances_Å": {"Cu–I": 2.361}, "Hirshfeld_charge_e": -0.16, "Hirshfeld_spin": 0.34}], "angles_degrees": {"I–Cu–I": [180]}, "zero_point_energy_eV": 0.034, "harmonic_wavenumbers_cm⁻¹": "4 35 162 354", "atoms_Å": "Cu 0.000 0.000 0.000; I -1.987 0.484 1.179; I 1.990 -0.482 -1.177"}}, {"species": "CuI2⁺", "spin": "triplet", "⟨S²⟩_in_ωB97M-V": 2.01, "spins_relaxed": ["singlet", "triplet", "quintet"], "electronic_energies_of_other_low_spins_over_this_one_eV": {"singlet": {"ωB97M-V": 0.01, "PBE0-D3(BJ)": 0.04, "r²SCAN-D4": 0.14, "B2GP-PLYP-D3(BJ)": 0.01, "note": "This is a mixture of spins (⟨S²⟩ is 1.01 in ωB97M-V), so the pure singlet's gap may differ much. It's probably about twice as large."}}, "starts_relaxed": {"by the learned potential": 36, "by DFT": 12}, "in_ωB97X-D3(BJ)": {"parts": [{"part": "Cu", "count": 1, "Hirshfeld_charge_e": 0.36, "Hirshfeld_spin": 0.17}, {"part": "I", "count": 2, "distances_Å": {"Cu–I": 2.439}, "Hirshfeld_charge_e": 0.32, "Hirshfeld_spin": 0.92}], "angles_degrees": {"I–Cu–I": [180]}, "zero_point_energy_eV": 0.03, "harmonic_wavenumbers_cm⁻¹": "44 45 127 260", "atoms_Å": "Cu 0.000 0.000 0.000; I -0.519 2.364 -0.301; I 0.522 -2.363 0.305"}}, {"species": "CuI2⁻", "spin": "singlet", "starts_relaxed": {"by the learned potential": 20, "by DFT": 6}, "in_ωB97X-D3(BJ)": {"parts": [{"part": "Cu", "count": 1, "Hirshfeld_charge_e": 0.08}, {"part": "I", "count": 2, "distances_Å": {"Cu–I": 2.436}, "Hirshfeld_charge_e": -0.54}], "angles_degrees": {"I–Cu–I": [180]}, "zero_point_energy_eV": 0.035, "harmonic_wavenumbers_cm⁻¹": "68 71 137 291", "atoms_Å": "Cu 0.000 0.000 0.000; I 1.180 0.847 1.956; I -1.168 -0.858 -1.958"}}], "notes_on_the_results": {"doubts": ["The double hybrid lies 0.93 eV outside the other functionals' range for the anion's vertical detachment energy (and over 0.6 eV for the adiabatic electron affinity, the adiabatic ionisation energy, the vertical electron affinity, the vertical ionisation energy and 6 thresholds). Either side may be wrong, as where one determinant describes a species badly.", "The spin–orbit shift, which is only rough for a transition metal's ions, is 0.36 eV for the adiabatic ionisation energy (and over 0.3 eV for the vertical ionisation energy and 1 threshold).", "The singlet of CuI2⁺ lies too close to its triplet to be sure of its spin.", "In B2GP-PLYP-D3(BJ), CuI2 at the anion's structure slid away from the electronic state that it started in."]}, "run_times": ["ωB97X-D3(BJ) relaxations of a neutral species, with its vibrations, and its single points in four functionals and with spin–orbit coupling, and its ions at that structure, its Hartree–Fock orbitals and its dipole in small fields, in PySCF, 3 runs (1 to 3 atoms): 43 to 655 s each on 4 vCPUs (AMD EPYC, Intel Xeon).", "CCSD(T) in a quadruple-zeta basis, in PySCF, 6 runs (3 atoms): 101 to 327 s each on 16 vCPUs (AMD EPYC).", "search over the ions' shapes, conformers and spins, with the learned potential OrbMol-v2 (3 atoms): 18 s on 4 vCPUs (AMD EPYC).", "ωB97X-D3(BJ) relaxations of a cation, with its vibrations, and its single points in four functionals and with spin–orbit coupling, in PySCF, 3 runs (1 to 3 atoms): 61 to 607 s each on 4 vCPUs (AMD EPYC, Intel Xeon).", "ωB97X-D3(BJ) relaxations of an anion, with its vibrations, and its single points in four functionals and with spin–orbit coupling, in PySCF, 3 runs (1 to 3 atoms): 39 to 385 s each on 4 vCPUs (AMD EPYC).", "CCSD(T) in a quadruple-zeta basis, in PySCF, 3 runs (2 atoms): 148 to 262 s each on 8 vCPUs (AMD EPYC, Intel Xeon).", "CCSD(T) in a quadruple-zeta basis, in PySCF, 3 runs (1 atoms): 11 to 45 s each on 4 vCPUs (AMD EPYC)."]}